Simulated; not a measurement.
{"title": "A matched pair for the selective deposition of Ru: RuO₄, with OctSH as the inhibitor, on TiN(100) and on SiO₂", "precursor": "RuO₄ [ruthenium tetroxide]", "inhibitor": "OctSH [1-octanethiol]", "co-reactant": "H₂ [hydrogen]", "series": ["Selective deposition: each precursor, after OctSH [1-octanethiol], on two surfaces. The first is bare TiN(100), and the second is amorphous SiO₂ with 4.1 OH per nm²", "Selective deposition: RuO₄ [ruthenium tetroxide], after each inhibitor, on two surfaces. The first is bare TiN(100), and the second is amorphous SiO₂ with 4.1 OH per nm²"], "method": "Plane-wave PAW DFT, on periodic slabs. Learned potentials quenched any glass and proposed the poses and paths, and r²SCAN+rVV10 refined the lowest, so it gives the structures, bond lengths and charges. The other functionals' energies are single points on those structures, with hybrids only where the slab has a gap. A lower pose or path may exist, and only a few sorts of first reaction were searched. On a layer those were up to three sorts at what is left of the surface, and one attack on the inhibitor.", "known_errors": "Such calculations failed our test of whether they predict a measured selectivity. A kinetic rule, which we fixed beforehand, turned their energies into a call of growth on one surface, on the other, or with no selectivity. It was right for 22 of 50 published cases (44%), where always saying “no selectivity” is right for 25. Of the 25 selective cases it got 6 and had 3 backwards, and it called 9 of the other 25 selective. Where all the functionals agreed it was right for 19 of 38. On 24 further cases it got 11, as does that same guess. This tests the slabs, the energies and that rule together, and says nothing of any one energy's accuracy. The simpler comparisons of rates that are given here weren't tested themselves, and neither they nor the methods' agreement should be read as a forecast of whether or where a film grows. Each surface is one small, ideal patch, which is taken to stay as it is. A rate is that of the most reactive site that was found, however scarce, so a face with few such sites can seem as reactive as one with many. Steps, grain boundaries, dirt, later reactions, the precursor's decomposition in the gas and the growth of nuclei are left out, so a ratio of first steps' rates isn't a film's selectivity. This method's transition states missed our check against measurements: r²SCAN+rVV10 put 18 of 19, mostly of small molecules on silicon and metals, lower against the gas than experiments do, and was off by 0.38 eV on average (76% of their mean size, or 3.7 decades in a rate at 250 °C), and rev-vdW-DF2 by 0.30 eV (59%). A second check judged r²SCAN+rVV10's mean errors by pass marks that we fixed beforehand. Its measurements are mostly of small molecules, and its desorptions mostly of weakly bound ones, near 200 K. The 55 free-energy barriers to desorption from metals were 22% off, mostly too high, which passes, but is no better than guessing one value for all (rev-vdW-DF2 was 30% off, mostly too low, and misses). Without Au and Ag r²SCAN+rVV10's error is 32%, which would miss. The 31 on bare oxides and graphite were 18% off, which passes (rev-vdW-DF2 was 29% off, and misses). The 20 prefactors of desorption were 1.5 decades off, mostly too high, which only just passes, but is no better than guessing one value for all. The 16 free-energy barriers to a first reaction on metals were 26% off, mostly too low, which misses (rev-vdW-DF2 was 26% off, mostly too low, and misses). The 14 free-energy barriers to a layer's decomposition on metals were 51% off, mostly too high, which misses, and is no better than guessing one value for all (rev-vdW-DF2 was 50% off, and misses). The worst was four times too high, in a perfect layer that left its fragments no free site, and 3 more layers gave no value. The 10 chances that a precursor reacts at a collision were 4.2 decades off, too high in 8, which misses, and is no better than guessing one value for all (rev-vdW-DF2 was 4.0 decades off, too high in 8, and misses). About half of those references are our estimates from the dose that saturates a face, whereas the calculation is for its best site. The 12 chances that H₂ or CH₄ reacts at a collision with a metal were 1.6 decades off, too high in 12, which passes (rev-vdW-DF2 was 1.0 decades off, too high in 10, and passes). The 43 full layers' densities were 27% off, which misses. On metals the outcome was right for 42 of 43 molecules that react on heating, and 18 of 27 that leave whole, which misses. Another 5 of its slowest cases hadn't ended. No rate was checked for a precursor of Mo, Ru or Hf, on a native oxide, or for any precursor on a layer. The SiO₂ slab isn't in its lowest form. The values here count from the slab as it was prepared, unless they say otherwise.", "definitions": "Energies are electronic ones, in eV, with no zero-point term. A binding energy, a top and a reaction energy count from the surface and the molecule apart, and are negative where they lie lower. A reaction's top is its highest saddle, or what stands in for one, and its products may lie higher still. Its barrier is that top above the whole molecule's bound state, as it's given. No barrier was searched between that state and the gas or a path's start, so the desorption barrier is taken as the binding's size. A reaction's values are those of the site where its path was followed, and its product may lie lower at another. A table of the fastest reaction's rates takes each method's own fastest at each temperature. But on a layer each reaction's way in from the gas was followed too, and gives the top where it's the harder step. A layer's loss counts from the intact layer, with any co-reactant apart. It's that of one of the better-held molecules, so a weaker one may go sooner, and the last ones later. A method that has no value for it is given r²SCAN+rVV10's in the fates. Those and the uptakes are a freshly dosed layer's, before any co-reactant. A star marks what is bound to the surface, and ·H a molecule or ligand that has taken up a hydrogen.", "rates": {"about": "Rates are by transition-state theory, from each named method's energies on r²SCAN+rVV10's structures, with a value for each temperature. The spread is the range of the methods' logarithms. rev-vdW-DF2 and optB88-vdW are close kin, so their agreement shows little. Gases are ideal, with their translation, rigid rotation, symmetry number and spin. Calculated vibrations are r²SCAN+rVV10's harmonic ones, of the whole molecule and of the surface's light atoms that it engages. A small imaginary one counts as real, and any under 50 cm⁻¹ is raised to that. Vibrations from the clean face are r²SCAN+rVV10's harmonic ones for the same sort of state without the inhibitor, so they leave out any entropy that crowding takes. Estimated vibrations come from a rule of ours, which turns a gas's rigid motions into soft vibrations and is fitted to calculated ones, so their prefactors are only typical ones. On 919 calculated states, most of them outside that fit, it misses the free energy's thermal part by 12% on average (about 13-fold in a rate at 280 °C), and by far more with bulky ligands, so it's shifted to match a like calculated state where there is one. Every site is taken to cover 0.2 nm², to match the calculated one, to ignore its neighbours and to trap each molecule that strikes it while it's empty. Desorption follows from that by detailed balance. “At once” marks a constant over kT/h, about 10¹³ s⁻¹, where this theory fails and no spread is given. A reaction's rate is how fast an unreacted site is converted for good, if that were its only reaction. A product can fall back until its by-product leaves, or until a further step uses it up, which is assumed to take a second. Only the time that a site spends unreacted is counted, so a rate can exceed that step's. A layer's group that leaves as a molecule counts as lost only once it's in the gas. An H atom that splits off an arriving molecule on a metal is assumed not to return. The rate includes the wait for a molecule, so it can't exceed the collisions, and methods that all reach that limit may still differ on the barrier. Tunnelling, other conformers and a weakly bound molecule's free gliding are left out, so the spread isn't the whole error. These are single steps on an ideal face, and not rates of growth.", "celsius": [150, 250, 350], "pressures_Pa": {"precursor": 10, "inhibitor": 100, "co-reactant": 100}}, "surfaces": {"TiN(100)": {"is": "bare TiN(100)", "work_function_eV": {"r²SCAN+rVV10": 2.79}}, "SiO₂": {"is": "amorphous SiO₂ with 4.1 OH per nm²", "note": "This is one patch of 1.5 nm² of one glass, whose sites differ from each other and from other patches'. It has strained small rings, and hollows about 5 Å deep.", "slab's_band_edges_from_the_vacuum_eV": {"r²SCAN+rVV10": {"highest_filled": -8.15, "lowest_empty": -1.93}, "HSE06-D3(BJ)": {"highest_filled": -9.09, "lowest_empty": -1.75}}}}, "precursor_on_the_clean_surfaces": {"TiN(100)": {"cell": "1.16 nm², 104 atoms before the gas, 3×3 k-points and 540 eV", "doubts": ["Some of these results are doubtful; see the notes after them."], "whole_molecule": {"held_by": "4 bonds between its O and the face's Ti and 1 bond between its Ru and the face's N", "shortest_distances_Å": {"its O to the face's Ti": 1.73, "its Ru to the face's N": 1.98}, "its_most_stretched_bond": "Ru–O, by 22%", "bader_charge_of_the_bound_molecule_e": -2.63, "binding_energy_eV": {"r²SCAN+rVV10": -8.75, "rev-vdW-DF2": -7.29, "optB88-vdW": -7.72, "spread": "1.46 eV (17%)"}, "vibrations": "calculated", "desorption": {"log10_prefactor_per_second_at_250_C": 17.5, "log10_rate_constant_per_second": {"r²SCAN+rVV10": [-85.8, -66.1, -52.7], "rev-vdW-DF2": [-68.4, -51.9, -40.8], "optB88-vdW": [-73.5, -56.1, -44.3], "spread": [17.4, 14.2, 11.9]}}}, "fastest_reaction_by_r²SCAN+rVV10_at_250_C": {"equation": "RuO₄ → RuO₂* + O* + O*, in which further bonds part too", "doubts": ["Some of these results are doubtful; see the notes after them."], "sort": "scission of its Ru–O bond", "lengths_at_its_top_Å": {"Ru–O, parting": 2.93}, "bader_charge_of_the_gas's_atoms_at_its_end_e": -3.13, "reaction_energy_eV": {"r²SCAN+rVV10": -7.85, "rev-vdW-DF2": -6.43, "optB88-vdW": -6.95, "spread": "1.42 eV (18%)"}, "vibrations": "calculated", "log10_prefactor_per_second_at_250_C": 12.9, "notes_on_the_results": {"doubts": ["By r²SCAN+rVV10 at 250 °C its product mostly falls back, so its rate rests on the assumed further step, and would be higher if that is quicker.", "One of its bonds parts where no saddle was located, so its saddle is that of another stage.", "Bonds other than its own changed too, and the energies include that."]}}, "notes_on_the_results": {"doubts": ["The bound molecule has a bond far longer than in the gas (Ru–O, by 22%), so it's only loosely called whole."]}}, "SiO₂": {"cell": "1.45 nm², 101 atoms before the gas, 1×1 k-points and 540 eV", "whole_molecule": {"held_by": "no bond or hydrogen bond, going by distances", "shortest_distances_Å": {"its Ru to the face's O": 3.24}, "bader_charge_of_the_bound_molecule_e": -0.02, "binding_energy_eV": {"r²SCAN+rVV10": -0.64, "rev-vdW-DF2": -0.49, "optB88-vdW": -0.7, "HSE06-D3(BJ)": -0.7, "ωB97M-V": -0.62, "spread": "0.21 eV (33%)"}, "vibrations": "calculated", "desorption": {"log10_prefactor_per_second_at_250_C": 15.2, "log10_rate_constant_per_second": {"r²SCAN+rVV10": [8.9, 10.1, 10.9], "rev-vdW-DF2": [10.6, 11.5, 12.1], "optB88-vdW": [8.2, 9.5, 10.4], "HSE06-D3(BJ)": [8.2, 9.6, 10.5], "ωB97M-V": [9.1, 10.3, 11.1], "spread": [2.4, 2.0, 1.7]}}}, "fastest_reaction_by_r²SCAN+rVV10_at_250_C": {"equation": "O–H* + RuO₄ → O–RuO₃(OH)*", "doubts": ["Some of these results are doubtful; see the notes after them."], "sort": "addition of the face's O–H to its oxo ligand", "lengths_at_its_top_Å": {"O–H, parting": 1.39, "H–O, forming": 1.07, "Ru–O, forming": 2.22}, "bader_charge_of_the_gas's_atoms_at_its_end_e": -0.1, "reaction_energy_eV": {"r²SCAN+rVV10": 0.51, "rev-vdW-DF2": 0.62, "optB88-vdW": 0.41, "HSE06-D3(BJ)": 0.64, "ωB97M-V": 0.67, "spread": "0.26 eV (51%)"}, "vibrations": "calculated", "log10_prefactor_per_second_at_250_C": 11.0, "notes_on_the_results": {"doubts": ["By r²SCAN+rVV10 at 250 °C its product mostly falls back, so its rate rests on the assumed further step, and would be higher if that is quicker."]}}}}, "inhibitor_on_the_clean_surfaces": {"TiN(100)": {"cell": "1.78 nm², 160 atoms before the gas, 3×3 k-points and 510 eV", "whole_molecule": {"held_by": "1 bond between its S and the face's Ti", "shortest_distances_Å": {"its S to the face's Ti": 2.69}, "bader_charge_of_the_bound_molecule_e": -0.07, "binding_energy_eV": {"r²SCAN+rVV10": -1.51, "rev-vdW-DF2": -1.31, "optB88-vdW": -1.56, "spread": "0.25 eV (17%)"}, "vibrations": "calculated", "desorption": {"log10_prefactor_per_second_at_250_C": 19.5, "log10_rate_constant_per_second": {"r²SCAN+rVV10": [2.2, 5.5, 7.8], "rev-vdW-DF2": [4.6, 7.5, 9.4], "optB88-vdW": [1.6, 5.1, 7.4], "spread": [3.0, 2.4, 2.0]}}}, "fastest_reaction_by_r²SCAN+rVV10_at_250_C": {"equation": "OctSH → C₈H₁₇S* + H*, by S–H scission, with the H going to the face's N", "doubts": ["Some of these results are doubtful; see the notes after them."], "sort": "scission of its S–H bond at the face's N", "lengths_at_its_top_Å": {"S–H, parting": 1.57, "H–N, forming": 1.45}, "bader_charge_of_the_gas's_atoms_at_its_end_e": -0.32, "vibrations": "calculated", "log10_prefactor_per_second_at_250_C": 12.7, "notes_on_the_results": {"doubts": ["By r²SCAN+rVV10 at 250 °C its H could return within a second, so its rate holds only if that H is carried off."]}}, "other_reactions": [{"equation": "OctSH → C₈H₁₇S* + H*, by S–H scission, on the face's metal atoms", "doubts": ["Some of these results are doubtful; see the notes after them."], "notes_on_the_results": {"doubts": ["On its path the molecule comes near its periodic image, so the values include that contact.", "Its reaction energy is that of a lower form of the product, to which no way was calculated."]}}]}, "SiO₂": {"cell": "2.90 nm², 202 atoms before the gas, 1×1 k-points and 540 eV", "whole_molecule": {"held_by": "2 hydrogen bonds between its S and the face's H", "shortest_distances_Å": {"its S to the face's H": 2.22}, "bader_charge_of_the_bound_molecule_e": 0.09, "binding_energy_eV": {"r²SCAN+rVV10": -1.04, "rev-vdW-DF2": -1.0, "optB88-vdW": -1.32, "HSE06-D3(BJ)": -1.18, "ωB97M-V": -1.04, "spread": "0.32 eV (31%)"}, "vibrations": "calculated", "desorption": {"log10_prefactor_per_second_at_250_C": 18.4, "log10_rate_constant_per_second": {"r²SCAN+rVV10": [7.4, 9.5, 10.9], "rev-vdW-DF2": [7.9, 9.9, 11.3], "optB88-vdW": [4.0, 6.8, 8.6], "HSE06-D3(BJ)": [5.6, 8.1, 9.7], "ωB97M-V": [7.3, 9.4, 10.9], "spread": [3.9, 3.1, 2.7]}}}, "fastest_reaction_by_r²SCAN+rVV10_at_250_C": {"equation": "OH* + OctSH → C₈H₁₇S* + H₂O", "sort": "condensation of its S–H with the face's O–H group", "lengths_at_its_top_Å": {"S–H, parting": 1.53, "Si–O, parting": 1.91, "H–O, forming": 1.39, "Si–S, forming": 2.27}, "reaction_energy_with_the_by_product_in_the_gas_eV": {"r²SCAN+rVV10": -0.05, "rev-vdW-DF2": -0.09, "optB88-vdW": -0.36, "HSE06-D3(BJ)": -0.28, "ωB97M-V": -0.13, "spread": "0.31 eV"}, "desorption_barrier_of_the_by_product_eV": {"r²SCAN+rVV10": 0.56, "rev-vdW-DF2": 0.54, "optB88-vdW": 0.57, "HSE06-D3(BJ)": 0.55, "ωB97M-V": 0.5, "spread": "0.07 eV (12%)"}, "vibrations": "calculated", "log10_prefactor_per_second_at_250_C": 11.1}, "other_reactions": [{"equation": "OctSH → C₈H₁₇S* + H*, by S–H scission, opening one of the face's Si–O bonds", "doubts": ["Some of these results are doubtful; see the notes after them."], "notes_on_the_results": {"doubts": ["At 250 °C its product mostly falls back.", "A path with a saddle 0.32 eV lower was passed over, for its poorer product or its other stages.", "Its reaction energy is that of a lower form of the product, to which no way was calculated."]}}]}}, "inhibitor_layers": {"TiN(100)": {"form": "a layer of C₈H₁₇S from OctSH, held by S–Ti bonds (OctSH → C₈H₁₇S* + ½ H₂)", "doubts": ["Some of these results are doubtful; see the notes after them."], "molecules_in_the_cell": 10, "molecules_per_nm2": 5.6, "height_Å": 12.3, "bonds_to_the_face": {"S–Ti": {"for_each_molecule": 2.0, "mean_Å": 2.61}}, "share_of_the_face_hidden_from_above": 1.0, "widest_opening_from_above_Å": 0.0, "widest_opening_with_one_missing_Å": 0.5, "energy_of_adding_the_first_eV": {"r²SCAN+rVV10": -1.99, "rev-vdW-DF2": -1.69, "optB88-vdW": -1.97, "spread": "0.30 eV (15%)"}, "loss_by_heat": {"equation": "2 C₈H₁₇S* → C₁₆H₃₄S* + S*", "doubts": ["Some of these results are doubtful; see the notes after them."], "reaction_energy_eV": {"r²SCAN+rVV10": 0.89, "rev-vdW-DF2": 0.84, "optB88-vdW": 0.77, "spread": "0.12 eV (13%)"}, "vibrations": "calculated and estimated", "log10_rate_of_crossing_its_top_per_molecule_per_second": {"r²SCAN+rVV10": [-9.8, -5.4, -2.3], "rev-vdW-DF2": [-8.1, -4.0, -1.2], "optB88-vdW": [-7.1, -3.2, -0.5], "spread": [2.7, 2.2, 1.8]}, "notes_on_the_results": {"doubts": ["By r²SCAN+rVV10 at 250 °C its product mostly falls back, so its rate of crossing is an upper limit on its decomposing by this path.", "A stretch of its way has no located saddle, and a higher one may lie there.", "Bonds other than its own changed too, and the energies include that.", "In 2 C₈H₁₇S* → C₁₆H₃₄S* + S* nothing was followed to the gas. Its products lie where the path ended, which may be far above their lowest places. So the molecule may decompose nearly as fast as it crosses that top."]}}, "loss_by_H₂": {"equation": "C₈H₁₇S* + H₂ → OctSH + H*", "doubts": ["Some of these results are doubtful; see the notes after them."], "note": "In r²SCAN+rVV10 its top is crossed far faster than this, and the rate is set by the escape of what leaves.", "reaction_energy_with_the_by_product_adsorbed_eV": {"r²SCAN+rVV10": 0.95, "rev-vdW-DF2": 1.01, "optB88-vdW": 0.99, "spread": "0.06 eV (6%)"}, "reaction_energy_with_the_by_product_in_the_gas_eV": {"r²SCAN+rVV10": 2.53, "rev-vdW-DF2": 2.3, "optB88-vdW": 2.72, "spread": "0.42 eV (17%)"}, "the_same_with_the_product_settled_to_a_lower_form_which_the_rates_do_not_use_eV": {"r²SCAN+rVV10": 2.25, "rev-vdW-DF2": 2.03, "optB88-vdW": 2.44, "spread": "0.41 eV (18%)"}, "vibrations": "calculated", "notes_on_the_results": {"doubts": ["A stretch of its way has no located saddle, and a higher one may lie there.", "This is of H₂'s binding. No bound state of the whole molecule was found."]}}, "notes_on_the_results": {"doubts": ["One more molecule wasn't tried, as the search stops at 20 molecules or 440 atoms, so the layer may not be full."]}}, "SiO₂": {"no_layer": "No layer was built, since by r²SCAN+rVV10 the whole molecule leaves within a second even at 100 °C, and no reaction that was found would leave a lasting product within an hour at 1 kPa and up to 400 °C."}}, "precursor_on_a_full_layer": {"TiN(100)": {"cell": "1.78 nm², with 420 atoms in the slab and its layer, 2×2 k-points and a cutoff of 540 eV", "whole_molecule": {"held_by": "no bond or hydrogen bond, going by distances", "shortest_distances_Å": {"its O to an inhibitor's H": 2.36}, "height_of_its_Ru_above_the_undisturbed_layer's_highest_heavy_atom_Å": 1.9, "bader_charge_of_the_bound_molecule_e": -0.32, "binding_energy_eV": {"r²SCAN+rVV10": -0.56, "rev-vdW-DF2": -0.42, "optB88-vdW": -0.57, "spread": "0.15 eV (27%)"}, "vibrations": "estimated", "desorption": {"log10_prefactor_per_second_at_250_C": 15.4, "log10_rate_constant_per_second": {"r²SCAN+rVV10": [10.1, 11.1, 11.8], "rev-vdW-DF2": [11.8, 12.5, 12.9], "optB88-vdW": [9.9, 11.7]}}}}}, "precursor_on_a_layer_with_one_molecule_missing": {"TiN(100)": {"cell": "1.78 nm², with 394 atoms in the slab and its layer, 2×2 k-points and a cutoff of 540 eV", "not_searched": ["No further reaction was searched, since in the learned potential the precursor reacts freely with the face itself."], "whole_molecule": {"held_by": "bonding of its O to the face's Ti", "shortest_distances_Å": {"its O to the face's Ti": 1.76}, "height_of_its_Ru_above_the_undisturbed_layer's_highest_heavy_atom_Å": -8.5, "bader_charge_of_the_bound_molecule_e": -2.07, "binding_energy_eV": {"r²SCAN+rVV10": -5.81, "rev-vdW-DF2": -4.76, "optB88-vdW": -5.21, "spread": "1.05 eV (18%)"}, "vibrations": "estimated", "desorption": {"log10_prefactor_per_second_at_250_C": 17.8, "log10_rate_constant_per_second": {"r²SCAN+rVV10": [-51.1, -37.9, -29.0], "rev-vdW-DF2": [-38.6, -27.8, -20.5], "optB88-vdW": [-44.0, -32.2, -24.2], "spread": [12.5, 10.1, 8.5]}}}, "notes_on_the_results": {"doubts": ["The search met a form of the layer that lies 0.18 eV below the one that it was given, and its energies count from that."]}}}, "comparison": {"about": "These are calculated steps on ideal slabs, and no forecast of whether or where a film grows, even where the methods agree. A rule that we built on such steps called 22 of 50 published cases of selective deposition rightly (44%), where always saying “no selectivity” gets 25. What follows comes from the same states as the rates above. The precursor's uptake is how often an empty site gains it for at least a second. Where the bound molecule stays that long, every collision is assumed to count, less any that a calculated saddle before that state turns back. Otherwise it's the collisions times the chance of its likeliest reaction that leaves its central atom there. It has a range where a product can fall back or carry that atom off, or where the whole molecule, if it ignored its neighbours, would fill most sites but leaves within a second, as the further step that uses that state up takes a second or no time. Where r²SCAN+rVV10 has a by-product leave within that second, its calculated exit is the further step, and gives no range. By our own criterion the inhibitor stays where a lone molecule takes the layer's form within 100 s at 100 Pa, and then can't return to the gas within a second. A form that loses an H to a metal, or an acidic one to a bare metallic nitride's N or a metal's adsorbed O (whose hop to the metal is assumed), stays instead unless it's over 0.2 eV uphill in free energy, with that H adsorbed or gone as H₂ at 0.1 Pa, and always where we lack the H's energy. The layer is then taken to be complete, unless heat removes one of its molecules, or takes one over the top of a scission on a metal (other than a β hydrogen's), within a second, which may only thin it, and the precursor then has no rate. Nor has it where a form that wouldn't last crosses such a top, or loses one of two fragments other than H, sooner than it returns to the gas. Otherwise, where no form stays the surface is taken to be clean, though a few molecules may still break there, and where only another form does, whose layer wasn't calculated, the precursor has no rate. A layer is full by our own cut-off on what a further molecule gains, and a missing molecule's site is as it was before the inhibitor came. Further bonds, cross-links and reactions of a molecule's leftover ligands are left out, and only a few sorts of loss were searched. A form that has given off a by-product is assumed not to return, though on a hydroxylated oxide it might, by taking a neighbouring OH's proton.", "the_inhibitor's_fate": {"TiN(100)": {"r²SCAN+rVV10": ["stays", "stays", "stays"], "rev-vdW-DF2": ["stays", "stays", "stays"], "optB88-vdW": ["stays", "stays", "stays"]}, "SiO₂": {"r²SCAN+rVV10": ["reacts too slowly to stay", "reacts too slowly to stay", "reacts too slowly to stay"], "rev-vdW-DF2": ["reacts too slowly to stay", "reacts too slowly to stay", "reacts too slowly to stay"], "optB88-vdW": ["reacts too slowly to stay", "reacts too slowly to stay", "reacts too slowly to stay"], "HSE06-D3(BJ)": ["reacts too slowly to stay", "reacts too slowly to stay", "reacts too slowly to stay"], "ωB97M-V": ["reacts too slowly to stay", "reacts too slowly to stay", "reacts too slowly to stay"]}}, "log10_of_the_precursor's_uptake_on_TiN(100)_over_that_on_SiO₂": {"without the inhibitor": {"r²SCAN+rVV10": ["11.3 to 23.4", "10.0 to 22.0", "9.1 to 21.1"], "rev-vdW-DF2": ["12.2 to 24.7", "10.7 to 23.1", "9.6 to 21.9"], "optB88-vdW": ["10.1 to 22.2", "9.0 to 21.1", "8.2 to 20.3"], "spread": [2.5, 2.0, 1.6]}}, "at_250_C": {"the inhibitor": "By r²SCAN+rVV10, on TiN(100) the inhibitor stays, and on SiO₂ it reacts too slowly to stay. On TiN(100) the layer's form lasts only if the H that it loses is carried off.", "without the inhibitor": "By r²SCAN+rVV10, on TiN(100) the precursor binds by 8.8 eV and stays, and is assumed to be taken up at every collision, which is an upper limit, as any barrier on its way in is left out. On TiN(100) its bound state already has a bond far longer than in the gas, and so is partly reacted. On SiO₂ the precursor is taken up by reacting (O–H* + RuO₄ → O–RuO₃(OH)*), at under 10^-10 s⁻¹, or at about 10^-6 s⁻¹ if that product, which can fall back, is used up at once. Its calculated uptake is at least tenfold faster on TiN(100) by all 3 methods."}}, "run_times": {"about": "Measured hours of all the calculations that this pair draws on, most of which other records share. A card is a GPU.", "programs": ["dft", "dft", "PET-MAD-S 1.6.0", "dft-python", "simple-dftd3 1.7"], "r²SCAN+rVV10": {"core_hours": 4152.64}, "rev-vdW-DF2": {"core_hours": 393.34}, "optB88-vdW": {"core_hours": 413.45}, "HSE06-D3(BJ)": {"core_hours": 0.06, "card_hours": 0.1}, "ωB97M-V": {"core_hours": 0.16, "card_hours": 0.26}, "searches, and other runs": {"core_hours": 1350.0, "card_hours": 0.21}}}